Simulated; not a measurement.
{"formula": "MoTe2", "space_group": "P-6m2", "property": "Bader charges", "method": {"name": "r²SCAN+rVV10, with Bader's analysis of the density", "program": "our DFT code", "known_error": "In our tests on over 100 crystals, our DFT code's and VASP's mean charges of an element differed by 0.01 e in the median, and by about 0.3 e at most, in perchlorates, where our DFT code's match a calculation with all the electrons."}, "notes": ["A Bader charge is not an oxidation state: in a salt it's usually smaller, and in an alloy it also counts how the atoms share the space.", "Our own script averages the atoms' charges, and gives any maximum of the density on a bond between two like atoms of a non-metal or metalloid to those atoms.", "The values leave out spin–orbit coupling.", "The remaining notes are on the crystal's structure and ground state.", "Without spin–orbit coupling, a narrow gap in r²SCAN+rVV10 of a compound of Sb, Te, Hg or Tl can be too wide as well as too narrow.", "With spin–orbit coupling a gap in r²SCAN+rVV10 is usually too narrow, so it needn't be nearer the real one than the gap without."], "structure": {"cell": {"a": 3.537, "c": 7.83}, "sites": [["Mo", "1a", 0, 0, 0], ["Te", "2h", "1/3", "2/3", 0.2294]], "relaxed_in": "r²SCAN+rVV10", "starting_structure": "a calculated one from the Alexandria database"}, "values": {"mean_charges_e": {"Mo": 0.68, "Te": -0.34}, "mean_basin_volumes_Å3": {"Mo": 16.1, "Te": 34.4}}, "ground_state": {"method": "r²SCAN+rVV10", "program": "our DFT code", "energy_above_hull_meV_per_atom": 34, "magnetic_order": "none"}, "notes_on_the_results": {"notes": ["The remaining notes are on the crystal's structure and ground state.", "The crystal lies 34 meV per atom above another structure of this formula, a measured one (COD 9009147) in space group P6_3/mmc."]}, "run_times": {"this_property": ["Our DFT code, r²SCAN+rVV10 single point with Bader charges (3 atoms, 605 k-points): 8 s on 4 vCPUs (AMD EPYC)."]}}